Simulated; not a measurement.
{"reaction": "Zr(NMe2)3(OEt) → ZrH(NMe2)3 + MeCHO", "what": "β-Hydride elimination from OEt in tris(dimethylamido)(ethoxo)zirconium, in the gas", "ligands": {"NMe2": "dimethylamido", "OEt": "ethoxo"}, "about": "Each species is calculated as one uncharged molecule in vacuum, in its lowest form found, whatever its form in a real solid, liquid or vapour. Molecules are chosen to fill series, and some have never been made.", "series": ["β-Hydride elimination from OEt in M(NMe2)3(OEt), in the gas", "β-Hydride elimination from X in Zr(NMe2)3X, in the gas", "β-Hydride elimination from OEt in Zr(OEt)Z3, in the gas"], "method": {"program": "The DFT code, in Gaussian basis sets, with all electrons and scalar relativity (X2C).", "structures": "Shapes, conformers and spins were searched with the learned potential OrbMol-v2. The lowest few of each spin were then relaxed in PBE0-D3(BJ), which also gave the harmonic vibrations. That used x2c-TZVPPall on C and H, and the energies' basis on other atoms.", "energies": "Single points on those structures, each with a search for lower electronic states, in x2c-TZVPPall (quadruple zeta from K on) with added diffuse functions, and with no counterpoise correction. Open shells are unrestricted, and so is a singlet where that lowers it. Each species has the spin that is lowest in ωB97M-V, which is the main method. ωB97M(2) is a double hybrid.", "CCSD(T)": "On restricted Hartree–Fock orbitals, in x2c-TZVPPall, plus MP2's change on going to x2c-QZVPPall with added diffuse functions. Hf to Hg instead have cc-pwCVTZ-PP and cc-pwCVQZ-PP, with core potentials. The valence is correlated, with any shells just under it, and the rest is frozen. It isn't extrapolated to a complete basis.", "thermal_terms": "An ideal gas at 1 bar, of rigid rotors with PBE0-D3(BJ)'s unscaled harmonic vibrations. The entropy of modes under about 100 cm⁻¹ is damped by Grimme's formula. Only one conformer counts, so entropies and free energies of floppy molecules are rough. All the methods share these terms, and the spin–orbit shift.", "charges_and_bond_orders": "Intrinsic charges and spin populations come from the DFT code's own form of intrinsic atomic orbitals, and bond orders are Wiberg–Mayer indices in similar orbitals.", "spin_orbit_coupling": "Its shift is that of self-consistent two-component PBE0, in a triple-zeta basis with spin–orbit core potentials on heavy atoms. A light degenerate radical has its first-order lowering instead, and a free F, Cl or Br atom has its hydride's shift plus that lowering (an atom's from the DFT code's built-in PBE atom)."}, "check_against_measurements": "This kind of step is unchecked, as the check had no such case. On 16 measured enthalpies of reductive elimination (of H2, CH4, SiH4 or a halogen, mostly from groups 13 and 14), ωB97M-V is off by a mean of 11 kJ/mol (3.7%), and passes the marks that were set beforehand.", "check_of_the_search": "Of 139 random reactions that were searched again, with 2.5 times the effort and other random starts, 0 of 263 species and 2 of 32 saddles came out over 4 kJ/mol lower. The largest fall in a barrier was 41 kJ/mol (13%). The reaction enthalpies moved by a mean of 0.1 kJ/mol (0.04%). That leaves out 1 whose repeat hadn't ended.", "products_less_reactants": {"enthalpy_at_298_K_kJ_per_mol": {"ωB97M-V": 227.0, "PBE0-D3(BJ)": 233.8, "r²SCAN-D4": 230.8, "ωB97M(2)": 229.3, "CCSD(T)": 230.1}, "agreement": "The 5 values agree on its sign. They span 7 kJ/mol, or 3% of ωB97M-V's.", "its_parts_kJ_per_mol": {"ωB97M-V electronic energy": 248.2, "spin–orbit shift": 0.0, "PBE0-D3(BJ) zero-point energy": -20.8, "heating to 298 K": -0.4}, "PBE0-D3(BJ)_entropy_at_298_K_J_per_mol_K": 150, "ωB97M-V_Gibbs_energy_at_1_bar_kJ_per_mol": {"298 K": 182, "500 K": 148, "700 K": 113}, "D3(BJ)_dispersion's_part_of_PBE0's_value_kJ_per_mol": 11.5}, "barrier": {"path": "One step, in the reactant's spin, in which a hydrogen moves from the ligand's β carbon to the centre, through a four-membered ring. No other mechanism was searched, and one may be faster.", "search": "It's the lowest found in 40 tries with the learned potential OrbMol-v2, refined in PBE0-D3(BJ). Only the potential's own saddle, which lies close by, was followed downhill to both sides.", "check_against_measurements": "This reaction counts as unchecked, as the check had too few cases like it. A check on 9 measured activation energies (of β-hydride elimination from alkyls of B, Al and Ga, and of the decay of SiH4, Si2H6 and GeH4) missed its marks, as only 5 gave a saddle in PBE0. With ωB97M-V added for such saddles, 9 of the same cases give one, and ωB97M-V is off by a mean of 10 kJ/mol (6.3%), and most on Si2H6, whose saddle lies under its products. Its changes between like molecules are 83% off, and too few are clear for a verdict.", "notes": ["In enthalpy the saddle lies below the separate products, so parting those takes more than this barrier."], "from_the_separate_reactants_to_the_saddle_without_tunnelling": {"enthalpy_at_298_K_kJ_per_mol": {"ωB97M-V": 202.7, "PBE0-D3(BJ)": 212.3, "r²SCAN-D4": 207.2, "ωB97M(2)": 207.4, "CCSD(T)": 208.0}, "agreement": "The 5 values agree on its sign. They span 10 kJ/mol, or 5% of ωB97M-V's.", "its_parts_kJ_per_mol": {"ωB97M-V electronic energy": 221.3, "spin–orbit shift": 0.0, "PBE0-D3(BJ) zero-point energy": -17.7, "heating to 298 K": -0.9}, "PBE0-D3(BJ)_entropy_at_298_K_J_per_mol_K": -15, "ωB97M-V_Gibbs_energy_at_1_bar_kJ_per_mol": {"298 K": 207, "500 K": 209, "700 K": 210}, "D3(BJ)_dispersion's_part_of_PBE0's_value_kJ_per_mol": -6.1}, "saddle_in_PBE0-D3(BJ)": {"imaginary_wavenumber_cm⁻¹": 182, "breaking": [{"bond": "C–H", "length_Å": 2.598, "order": 0.02}, {"bond": "Zr–O", "length_Å": 2.483, "order": 0.18}], "forming": [{"bond": "Zr–H", "length_Å": 1.921, "order": 0.76}], "moving_hydrogen's_intrinsic_charge_e": -0.4, "centre's_intrinsic_charge_e": 1.27, "atoms_Å": "Zr 0.000 0.000 0.000; C 1.968 -1.836 1.146; N 0.837 -1.037 1.534; C 0.458 -1.204 2.908; H 2.190 -1.701 0.077; H 2.881 -1.571 1.701; H 1.794 -2.911 1.304; H 1.262 -0.900 3.594; H -0.418 -0.594 3.139; H 0.212 -2.251 3.141; C -1.814 -1.192 -2.049; N -0.956 -1.541 -0.944; C -0.926 -2.960 -0.723; H -2.847 -1.535 -1.886; H -1.852 -0.107 -2.190; H -1.467 -1.631 -2.996; H -0.537 -3.506 -1.596; H -0.297 -3.203 0.134; H -1.933 -3.359 -0.522; C -1.853 2.562 0.238; N -1.619 1.166 0.487; C -2.777 0.522 1.053; H -0.977 3.033 -0.211; H -2.079 3.111 1.165; H -2.706 2.717 -0.442; H -3.049 0.954 2.028; H -3.660 0.612 0.401; H -2.594 -0.546 1.204; C 3.495 1.444 0.216; C 2.271 2.250 -0.006; O 1.218 2.087 0.574; H 3.789 0.997 -0.737; H 3.328 0.669 0.961; H 4.307 2.109 0.526; H 2.364 3.080 -0.729; H 1.209 0.368 -1.447"}}, "rates": {"method": "Transition-state theory for this one path, with no tunnelling or recrossing. It's capped where the step or its reverse would outrun the collisions of hard spheres 5 Å across. It's the forward rate alone, in the high-pressure limit, so a small molecule at a reactor's pressure can be far slower, and a surface far faster. The rates aren't checked against measurements, and an error of 10 kJ/mol changes one 8-fold at 300 °C. The methods share their entropies, whose error can be tenfold too, and isn't in the spread.", "200 °C": {"log10_of_the_rate_per_s": {"ωB97M-V": -10.0, "PBE0-D3(BJ)": -11.1, "r²SCAN-D4": -10.5, "ωB97M(2)": -10.6, "CCSD(T)": -10.6}, "spread_across_methods_in_powers_of_ten": 1.1, "in_ωB97M-V": {"set_by": "the saddle", "ΔH_kJ_per_mol": 203, "log10_of_the_prefactor_of_exp(−ΔH/RT)_per_s": 12.4}}, "300 °C": {"log10_of_the_rate_per_s": {"ωB97M-V": -6.0, "PBE0-D3(BJ)": -6.9, "r²SCAN-D4": -6.4, "ωB97M(2)": -6.4, "CCSD(T)": -6.5}, "spread_across_methods_in_powers_of_ten": 0.9, "in_ωB97M-V": {"set_by": "the saddle", "ΔH_kJ_per_mol": 203, "log10_of_the_prefactor_of_exp(−ΔH/RT)_per_s": 12.5}}, "400 °C": {"log10_of_the_rate_per_s": {"ωB97M-V": -3.1, "PBE0-D3(BJ)": -3.9, "r²SCAN-D4": -3.5, "ωB97M(2)": -3.5, "CCSD(T)": -3.5}, "spread_across_methods_in_powers_of_ten": 0.7, "in_ωB97M-V": {"set_by": "the saddle", "ΔH_kJ_per_mol": 203, "log10_of_the_prefactor_of_exp(−ΔH/RT)_per_s": 12.6}}}, "species": [{"species": "Zr(NMe2)3(OEt)", "name": "tris(dimethylamido)(ethoxo)zirconium", "formula": "C8H23N3OZr", "spin": "singlet", "starts_relaxed": {"by the learned potential": 40, "by DFT, until clearly higher": 2}, "in_PBE0-D3(BJ)": {"bonds_to_the_centre": [{"ligand": "NMe2", "count": 3, "distances_Å": {"Zr–N": 2.045}, "bond_order": 0.95, "relaxed_force_constant_N_per_m": 281, "ligand's_intrinsic_charge_e": -0.34}, {"ligand": "OEt", "count": 1, "distances_Å": {"Zr–O": 1.946}, "bond_order": 0.92, "relaxed_force_constant_N_per_m": 326, "ligand's_intrinsic_charge_e": -0.41}], "angles_degrees": {"N–Zr–N": [107, 108], "N–Zr–O": [111, 112]}, "centre's_charge_e": {"intrinsic": 1.43, "Bader": 2.45}, "dipole_moment_D": 0.44, "highest_filled_level_eV": -5.86, "orbital_gap_eV": 5.56, "zero_point_energy_kJ_per_mol": 821.9, "entropy_at_298_K_J_per_mol_K": 638, "strongest_harmonic_infrared_bands_[cm⁻¹,km/mol]": [[542, 218], [985, 397], [1213, 651], [2963, 711], [2996, 391]], "atoms_Å": "Zr 0.000 0.000 0.000; C 2.101 -1.627 1.321; N 0.891 -0.897 1.608; C 0.581 -0.868 3.011; H 2.314 -1.629 0.245; H 2.978 -1.192 1.823; H 2.029 -2.679 1.634; H 1.388 -0.405 3.600; H -0.334 -0.300 3.188; H 0.431 -1.880 3.415; C -1.117 -1.136 -2.558; N -0.752 -1.475 -1.205; C -0.898 -2.881 -0.934; H -2.174 -1.362 -2.765; H -0.972 -0.067 -2.747; H -0.514 -1.681 -3.299; H -0.286 -3.496 -1.611; H -0.594 -3.107 0.090; H -1.940 -3.212 -1.054; C -1.239 2.337 1.381; N -1.566 1.092 0.731; C -2.985 0.879 0.629; H -0.154 2.483 1.428; H -1.613 2.370 2.415; H -1.660 3.205 0.851; H -3.461 0.836 1.620; H -3.481 1.685 0.069; H -3.193 -0.063 0.118; C 3.545 1.698 -0.551; C 2.312 1.911 -1.405; O 1.246 1.133 -0.974; H 3.865 0.655 -0.593; H 3.336 1.948 0.491; H 4.370 2.325 -0.898; H 2.024 2.971 -1.382; H 2.539 1.669 -2.451"}}, {"species": "ZrH(NMe2)3", "name": "tris(dimethylamido)hydridozirconium", "formula": "C6H19N3Zr", "spin": "singlet", "starts_relaxed": {"by the learned potential": 32, "by DFT, until clearly higher": 1}, "in_PBE0-D3(BJ)": {"bonds_to_the_centre": [{"ligand": "H", "count": 1, "distances_Å": {"Zr–H": 1.895}, "bond_order": 0.79, "relaxed_force_constant_N_per_m": 138, "ligand's_intrinsic_charge_e": -0.39}, {"ligand": "NMe2", "count": 3, "distances_Å": {"Zr–N": 2.027}, "bond_order": 1.02, "relaxed_force_constant_N_per_m": 295, "ligand's_intrinsic_charge_e": -0.29}], "angles_degrees": {"H–Zr–N": [106], "N–Zr–N": [112]}, "centre's_charge_e": {"intrinsic": 1.26, "Bader": 2.29}, "dipole_moment_D": 2.25, "highest_filled_level_eV": -6.14, "orbital_gap_eV": 5.85, "zero_point_energy_kJ_per_mol": 655.4, "entropy_at_298_K_J_per_mol_K": 526, "strongest_harmonic_infrared_bands_[cm⁻¹,km/mol]": [[569, 270], [977, 373], [1570, 390], [2975, 400], [3013, 220]], "atoms_Å": "Zr 0.000 0.000 0.000; H -0.863 1.528 0.715; C 2.307 0.730 -2.099; N 0.935 0.617 -1.690; C 0.005 1.064 -2.700; H 2.513 0.130 -2.997; H 2.577 1.770 -2.335; H 2.974 0.381 -1.309; H 0.076 0.467 -3.621; H -1.031 0.986 -2.342; H 0.164 2.116 -2.969; C 1.421 -1.821 2.222; N 1.306 -0.637 1.416; C 2.342 0.332 1.683; H 1.364 -1.590 3.295; H 2.378 -2.335 2.051; H 0.622 -2.526 1.987; H 2.207 1.232 1.068; H 3.345 -0.063 1.465; H 2.333 0.666 2.729; C -1.991 -1.968 -1.564; N -1.457 -1.359 -0.378; C -2.120 -1.797 0.829; H -3.058 -1.741 -1.695; H -1.894 -3.063 -1.536; H -1.461 -1.614 -2.451; H -1.702 -1.291 1.711; H -3.193 -1.565 0.816; H -2.011 -2.878 0.992"}}, {"species": "MeCHO", "name": "acetaldehyde", "formula": "C2H4O", "smiles": "CC=O", "spin": "singlet"}], "run_times": ["search over shapes, conformers and spins, with the learned potential OrbMol-v2, 3 runs (7 to 36 atoms): 18 to 482 s each on 4 vCPUs (AMD EPYC).", "PBE0-D3(BJ) relaxations and vibrations, in the DFT code, 2 runs (29 to 36 atoms): 137 to 700 s each on 16 vCPUs (AMD EPYC).", "single points in four functionals, with PBE0's charges and bond orders, in the DFT code, 3 runs (29 to 36 atoms): 167 to 302 s each on 16 vCPUs (AMD EPYC).", "PBE0-D3(BJ) relaxations and vibrations, in the DFT code (7 atoms): 23 s on 4 vCPUs (AMD EPYC).", "single points in four functionals, with PBE0's charges and bond orders, in the DFT code (7 atoms): 18 s on 4 vCPUs (AMD EPYC).", "PBE0 single points without and with spin–orbit coupling, in the DFT code, 2 runs (36 atoms): 45 to 46 s each on 16 vCPUs (AMD EPYC).", "CCSD(T) in a triple-zeta basis, and MP2 in a quadruple-zeta one, in the DFT code, 3 runs (29 to 36 atoms): 46 to 80 s each on one H200.", "PBE0 single points without and with spin–orbit coupling, in the DFT code (29 atoms): 17 s on 8 vCPUs (AMD EPYC).", "PBE0 single points without and with spin–orbit coupling, in the DFT code (7 atoms): 4 s on 4 vCPUs (AMD EPYC).", "CCSD(T) in a triple-zeta basis, and MP2 in a quadruple-zeta one, in the DFT code (7 atoms): 10 s on 4 vCPUs (AMD EPYC).", "search for the saddle point, with the learned potential OrbMol-v2 (36 atoms): 3,152 s on 4 vCPUs (AMD EPYC).", "PBE0-D3(BJ) saddle search and vibrations, in the DFT code (36 atoms): 384 s on 16 vCPUs (AMD EPYC)."]}